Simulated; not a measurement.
{"material": "ReB₂ on AlGaN₂(0001)", "family": "contacts to nitride semiconductors", "design": {"semiconductor": "AlGaN2", "face": "(0001)", "contact": "ReB2"}, "name": "ReB₂ on AlGaN₂(0001)", "semiconductor": "AlGaN2", "semiconductor_face": "(0001)", "contact": "ReB2", "contact_structure": "relaxed from COD 2310090", "contact_space_group": "P6_3/mmc", "spin": "none, so any magnetic order is left out", "terminating_element": null, "segregated_element": null, "method": "Periodic cells of alternating semiconductor and contact, each with two interfaces and its own orientation of the contact, which takes the strain. The learned potential PET-MAD chose each cell's endings and arrangement. Our DFT code then relaxed all but the semiconductor's middle in r²SCAN (PAW, 480 eV). A barrier joins r²SCAN's Fermi level to the bulk's HSE06 band edges through the electrostatic potential in that middle, with spin–orbit coupling in the valence edge. It is the named face's, and the interface energy is the mean of that face's and the opposite one's. The interface energy is against the bulk semiconductor and the strained contact, whose strain energy is the learned potential's, at the chemical potentials given, which are in the middle of any range that is left free, and against the pure element for any added atoms. That with no reservoir has each cell at the potentials that favour it least, of those that the two crystals allow with the difference between the two mixed elements held as given. A relaxation has settled once its forces are under 0.12 eV/Å and the next step promises under 0.03 eV, or once they are under 0.35 eV/Å and two steps have gained under 0.03 eV.", "check_against_measurements": {"summary": "This method failed its comparison with measurements on such contacts. Against published electron barriers of 13 contacts on GaN and AlN, it was 1.16 eV off (root mean square), though studies of n-type and p-type layers differ by more than that among themselves. Within one study, the difference between two contacts was 1.00 eV off, which is worse than the 0.42 eV of predicting none. AlGaN₂, BN, most compounds and interface energies are unchecked. That comparison came before the search was made to favour stoichiometric faces, and a rerun of most of its cases was still worse than predicting none. The calculated gaps of GaN and AlN are 3.15 and 5.61 eV, against a measured 3.43 (Liu et al., MRS Proceedings) and 6.02 (Physical Review B 82, 075208, 2010). So these values are this method's, and aren't known to be a real contact's.", "properties": {}}, "notes": ["with one cell, the barrier is that of the arrangement found, and another search could give a different one", "across this face the ordered alloy is a stack of pure planes, and each face is tried with only three of its four endings, so which parent compound's layer the contact meets, and a surplus of up to a plane, needn't be a preference", "on this polar face the barrier is rough, as the potential's slope in the semiconductor's middle is followed in a straight line to the face", "every interface is clean and at 0 K; the search lets the outer 3 to 4 Å of each crystal mix, which for a reactive metal can take up most or all of the contact, as that may be only 11 Å thick", "the search is short and can miss the lowest arrangement, and the barriers have no image lowering or band bending", "the k-mesh is shifted to leave out the zone's centre, so states at a band's very edge aren't sampled; a negative barrier means that the Fermi level lies in the band, and its size is rough", "VASP supplied the band edges' small steps from the k-mesh to the true extrema, and the spin–orbit shift", "the two mixed elements' chemical potentials differ as the energies of formation of AlN and GaN do, or as nearly as the contact allows", "in choosing the cells, any more or less N than a stoichiometric face has was priced at whichever end of the semiconductor's range of chemical potentials favours it least", "AlGaN₂ is an ordered crystal, which stands for the alloy with equal parts", "the search could add or remove outer atoms, so the element that meets the contact needn't be the one that usually ends this face"], "caution": "Some of these results are doubtful; see the notes after them.", "electron_barrier_eV": 0.24, "hole_barrier_eV": 3.94, "hse06_band_gap_eV": 4.18, "interface_energy_J_per_m2": 2.68, "interface_energy_with_no_reservoir_J_per_m2": 3.41, "values_are": "means over the cells", "cells_without_a_result": 0, "barrier_standard_error_eV": 0.27, "barrier_standard_error_is": "from the 0.27 eV by which such a contact's cells usually scatter", "chemical_potentials_against_the_elements_eV": {"Al": -2.6, "Ga": -0.65, "N": -0.65, "Re": -0.69, "B": -0.34}, "cells": [{"contact_face": "(0001)", "contact_strains_percent": [-4.5, -4.5], "area_angstrom2": 60.0, "formula": "Al28B89Ga35N71Re45", "electron_barrier_eV": 0.24, "hole_barrier_eV": 3.94, "interface_energy_J_per_m2": 2.68, "rough_electron_barrier_at_the_opposite_face_eV": 0.86, "k_mesh": [4, 4, 1], "largest_force_eV_per_angstrom": 0.09, "relaxation_settled": true, "thickest_mixed_layer_angstrom": 0.3, "contact_atoms": 134, "contact_atoms_over_3.6_angstrom_from_the_semiconductors": 99, "structure_from_the_learned_potential": {"lattice_angstrom": [[-1.573, 8.172, 0.0], [-6.291, -5.448, 0.0], [0.084, 1.838, 43.468]], "species": ["B", "B", "B", "B", "B", "B", "B", "B", "B", "Re", "Re", "Re", "Re", "Re", "Re", "Re", "Re", "Re", "B", "B", "B", "B", "B", "B", "B", "N", "N", "N", "N", "N", "N", "N", "Ga", "Ga", "Ga", "Ga", "Ga", "Ga", "Ga", "N", "N", "N", "N", "N", "N", "N", "Al", "Al", "Al", "Al", "Al", "Al", "Al", "N", "N", "N", "N", "N", "N", "N", "Ga", "Ga", "Ga", "Ga", "Ga", "Ga", "Ga", "N", "N", "N", "N", "N", "N", "N", "Al", "Al", "Al", "Al", "Al", "Al", "Al", "N", "N", "N", "N", "N", "N", "N", "Ga", "Ga", "Ga", "Ga", "Ga", "Ga", "Ga", "N", "N", "N", "N", "N", "N", "N", "Al", "Al", "Al", "Al", "Al", "Al", "Al", "N", "N", "N", "N", "N", "N", "N", "Ga", "Ga", "Ga", "Ga", "Ga", "Ga", "Ga", "N", "N", "N", "N", "N", "N", "N", "Al", "Al", "Al", "Al", "Al", "Al", "Al", "N", "N", "N", "N", "N", "N", "N", "Ga", "Ga", "Ga", "Ga", "Ga", "Ga", "Ga", "B", "N", "N", "N", "N", "N", "N", "N", "N", "B", "B", "B", "B", "B", "B", "B", "B", "B", "Re", "Re", "Re", "Re", "Re", "Re", "Re", "Re", "Re", "B", "B", "B", "B", "B", "B", "B", "B", "B", "B", "B", "B", "B", "B", "B", "B", "B", "B", "Re", "Re", "Re", "Re", "Re", "Re", "Re", "Re", "Re", "B", "B", "B", "B", "B", "B", "B", "B", "B", "B", "B", "B", "B", "B", "B", "B", "B", "B", "Re", "Re", "Re", "Re", "Re", "Re", "Re", "Re", "Re", "B", "B", "B", "B", "B", "B", "B", "B", "B", "B", "B", "B", "B", "B", "B", "B", "B", "B", "Re", "Re", "Re", "Re", "Re", "Re", "Re", "Re", "Re", "B", "B", "B", "B", "B", "B", "B", "B", "B"], "cartesian_positions_angstrom": [[-3.146, -1.818, -15.087], [-1.572, 2.723, -15.031], [-4.179, 3.601, -15.031], [-5.798, -0.906, -15.031], [-1.029, 0.026, -15.029], [-5.236, -3.632, -15.02], [-3.672, 0.902, -15.019], [-2.099, 5.451, -15.018], [-6.29, 1.814, -14.992], [-3.709, 5.153, -13.596], [-4.691, -2.092, -13.597], [-2.614, -0.344, -13.597], [-3.132, 2.371, -13.485], [-1.099, 4.248, -13.486], [-0.488, 1.548, -13.486], [-5.268, 0.579, -13.463], [-5.732, 3.318, -13.465], [-1.581, 6.995, -13.463], [-3.627, 0.708, -11.991], [-5.094, -3.496, -11.993], [-2.293, 5.508, -11.993], [-1.581, 2.72, -11.949], [-4.603, 2.217, -11.886], [-5.917, -5.097, -11.884], [-6.79, 0.15, -11.885], [-3.188, 0.083, -10.666], [-4.77, -2.803, -10.666], [-3.053, 5.442, -10.663], [-1.573, 2.724, -10.463], [-4.706, 2.639, -10.45], [-7.798, 2.778, -10.448], [-6.371, 0.031, -10.45], [-4.747, -0.926, -10.017], [-1.574, -0.877, -10.017], [-4.691, 4.524, -10.017], [-3.12, 1.816, -9.749], [-6.304, -3.609, -9.749], [-1.586, 4.517, -9.749], [-6.292, 1.816, -9.74], [-4.718, -0.922, -8.015], [-1.585, -0.902, -8.015], [-4.707, 4.546, -8.015], [-3.133, 1.812, -7.845], [-6.295, -3.62, -7.846], [-1.582, 4.53, -7.846], [-6.291, 1.815, -7.837], [-3.152, -0.025, -7.34], [-4.695, -2.718, -7.34], [-3.164, 5.465, -7.34], [-4.715, 2.746, -7.302], [-0.022, -0.008, -7.302], [-6.274, -0.015, -7.302], [-1.574, 2.724, -7.238], [-4.708, -2.722, -5.457], [-6.281, -0.007, -5.431], [-3.152, -0.01, -5.457], [-4.718, 2.738, -5.431], [-0.014, -0.005, -5.431], [-1.574, 2.725, -5.388], [-3.153, 5.458, -5.457], [-6.281, -3.633, -4.749], [-1.578, 4.552, -4.749], [-4.715, -0.914, -4.748], [-6.292, 1.817, -4.755], [-1.583, -0.907, -4.748], [-3.154, 1.808, -4.749], [-4.715, 4.549, -4.748], [-6.291, -3.632, -2.798], [-1.573, 4.54, -2.798], [-4.718, -0.908, -2.798], [-6.291, 1.816, -2.798], [-1.573, -0.908, -2.798], [-3.145, 1.816, -2.798], [-4.718, 4.54, -2.798], [-4.718, -2.724, -2.226], [-6.291, 0.0, -2.226], [-3.145, 0.0, -2.226], [-4.718, 2.724, -2.226], [0.0, 0.0, -2.226], [-1.573, 2.724, -2.226], [-3.145, 5.448, -2.226], [-4.718, -2.724, -0.334], [-6.291, 0.0, -0.334], [-3.145, 0.0, -0.334], [-4.718, 2.724, -0.334], [0.0, 0.0, -0.334], [-1.573, 2.724, -0.334], [-3.145, 5.448, -0.334], [-6.291, -3.632, 0.334], [-1.573, 4.54, 0.334], [-4.718, -0.908, 0.334], [-6.291, 1.816, 0.334], [-1.573, -0.908, 0.334], [-3.145, 1.816, 0.334], [-4.718, 4.54, 0.334], [-6.291, -3.632, 2.3], [-1.573, 4.54, 2.3], [-4.718, -0.908, 2.3], [-6.291, 1.816, 2.3], [-1.573, -0.908, 2.3], [-3.145, 1.816, 2.3], [-4.718, 4.54, 2.3], [-4.718, -2.724, 2.872], [-6.291, 0.0, 2.872], [-3.145, 0.0, 2.872], [-4.718, 2.724, 2.872], [0.0, 0.0, 2.872], [-1.573, 2.724, 2.872], [-3.145, 5.448, 2.872], [-4.719, -2.73, 4.789], [-6.292, 0.0, 4.775], [-3.143, 0.008, 4.777], [-4.716, 2.725, 4.78], [-0.003, 0.004, 4.781], [-1.576, 2.721, 4.782], [-3.154, 5.446, 4.78], [-6.298, -3.632, 5.42], [-1.576, 4.54, 5.401], [-4.712, -0.905, 5.397], [-6.291, 1.82, 5.404], [-1.575, -0.908, 5.408], [-3.147, 1.82, 5.423], [-4.718, 4.533, 5.423], [-6.292, 1.817, 7.386], [-1.573, -0.914, 7.399], [-6.303, -3.63, 7.446], [-4.697, -0.906, 7.383], [-1.575, 4.545, 7.385], [-4.723, 4.523, 7.452], [-3.146, 1.824, 7.431], [-4.722, -2.706, 7.909], [-3.131, 0.004, 7.93], [-3.136, 5.448, 7.927], [-1.586, 2.756, 7.951], [-6.281, -0.002, 7.888], [-4.736, 2.692, 7.966], [-7.864, 2.7, 7.927], [-6.248, -0.019, 9.761], [-4.732, -2.69, 9.875], [-3.114, 0.016, 9.865], [-4.76, 2.668, 9.947], [-7.881, 2.69, 9.86], [-3.152, 5.438, 9.866], [-1.576, 2.8, 9.916], [-3.105, 1.823, 10.492], [-4.74, 4.521, 10.314], [-4.704, -0.844, 10.44], [-1.518, 4.66, 10.55], [-6.309, -3.651, 10.302], [-1.592, -0.944, 10.506], [-6.374, 1.706, 10.613], [-7.258, 0.68, 12.472], [-6.214, -4.735, 12.698], [-2.039, -1.123, 12.595], [-4.081, -3.026, 12.699], [-6.714, -2.156, 12.712], [-4.59, -0.314, 12.589], [-2.581, 1.552, 12.606], [-5.126, 2.481, 12.764], [-3.11, 4.22, 12.718], [-1.506, 4.506, 12.896], [-3.617, 2.776, 13.053], [-3.077, 0.02, 12.99], [-5.611, 0.946, 12.96], [-0.469, -0.781, 12.982], [-0.954, 1.86, 13.025], [-4.622, -4.496, 13.06], [-5.149, -1.838, 13.052], [-4.11, 5.456, 13.05], [-7.25, 0.63, 14.734], [-2.01, -1.172, 14.878], [-6.206, -4.799, 14.903], [-4.096, -3.002, 14.915], [-6.723, -2.098, 14.908], [-4.622, -0.288, 14.88], [-3.061, 4.264, 14.913], [-5.152, 2.45, 14.924], [-2.544, 1.542, 14.903], [-1.998, 7.284, 16.347], [-1.481, 4.575, 16.359], [-5.691, 0.929, 16.354], [-2.528, -2.697, 16.385], [-4.632, -4.517, 16.395], [-5.157, -1.795, 16.384], [-0.964, 1.844, 16.387], [-3.059, 0.026, 16.377], [-3.588, 2.754, 16.393], [-6.207, -4.82, 17.103], [-2.004, -1.184, 17.088], [-7.253, 0.629, 17.065], [-4.105, -3.002, 17.111], [-3.054, 4.265, 17.108], [-6.732, -2.09, 17.105], [-5.16, 2.441, 17.114], [-2.537, 1.54, 17.101], [-4.635, -0.278, 17.089], [-0.963, 1.841, 18.645], [-3.059, 0.025, 18.637], [-0.435, -0.886, 18.629], [-5.156, -1.79, 18.642], [-2.533, -2.696, 18.643], [-1.484, 4.57, 18.635], [-4.633, -4.515, 18.649], [-3.583, 2.749, 18.648], [-5.684, 0.93, 18.632], [-6.207, -4.819, 20.174], [-2.012, -1.185, 20.171], [-7.255, 0.63, 20.171], [-4.109, -3.003, 20.177], [-3.06, 4.262, 20.174], [-6.731, -2.094, 20.173], [-5.159, 2.444, 20.175], [-2.537, 1.537, 20.175], [-4.634, -0.278, 20.172], [-0.963, 1.84, 20.883], [-3.06, 0.024, 20.88], [-0.439, -0.884, 20.878], [-5.157, -1.792, 20.882], [-2.535, -2.7, 20.882], [-1.487, 4.564, 20.88], [-4.633, -4.517, 20.885], [-3.585, 2.747, 20.884], [-5.682, 0.931, 20.879], [-6.205, -4.82, 22.421], [-2.01, -1.188, 22.418], [-7.254, 0.629, 22.418], [-4.108, -3.004, 22.422], [-3.06, 4.26, 22.42], [-6.729, -2.095, 22.42], [-5.158, 2.444, 22.422], [-2.535, 1.537, 22.42], [-4.633, -0.279, 22.418], [-0.962, 1.839, 23.955], [-3.061, 0.021, 23.949], [-0.44, -0.885, 23.956], [-5.157, -1.795, 23.956], [-2.537, -2.704, 23.955], [-1.488, 4.562, 23.954], [-4.634, -4.518, 23.961], [-3.586, 2.745, 23.957], [-5.684, 0.93, 23.954], [-6.205, -4.82, 24.665], [-2.012, -1.192, 24.66], [-7.257, 0.628, 24.661], [-4.109, -3.008, 24.666], [-3.061, 4.256, 24.661], [-6.728, -2.096, 24.661], [-5.16, 2.443, 24.665], [-2.535, 1.536, 24.661], [-4.636, -0.281, 24.66], [-0.957, 1.842, 26.2], [-3.061, 0.021, 26.183], [-0.44, -0.882, 26.206], [-5.154, -1.796, 26.205], [-2.536, -2.71, 26.2], [-1.488, 4.562, 26.2], [-4.634, -4.518, 26.219], [-3.588, 2.744, 26.206], [-5.689, 0.933, 26.2], [-6.21, -4.814, 27.759], [-2.01, -1.199, 27.716], [-7.269, 0.624, 27.737], [-4.104, -3.008, 27.758], [-3.054, 4.248, 27.737], [-6.728, -2.086, 27.737], [-5.165, 2.437, 27.758], [-2.532, 1.541, 27.715], [-4.645, -0.279, 27.715]]}, "structure_relaxed_in_r2scan": {"lattice_angstrom": [[-1.573, 8.172, 0.0], [-6.291, -5.448, 0.0], [0.089, 1.837, 43.446]], "species": ["B", "B", "B", "B", "B", "B", "B", "B", "B", "Re", "Re", "Re", "Re", "Re", "Re", "Re", "Re", "Re", "B", "B", "B", "B", "B", "B", "B", "N", "N", "N", "N", "N", "N", "N", "Ga", "Ga", "Ga", "Ga", "Ga", "Ga", "Ga", "N", "N", "N", "N", "N", "N", "N", "Al", "Al", "Al", "Al", "Al", "Al", "Al", "N", "N", "N", "N", "N", "N", "N", "Ga", "Ga", "Ga", "Ga", "Ga", "Ga", "Ga", "N", "N", "N", "N", "N", "N", "N", "Al", "Al", "Al", "Al", "Al", "Al", "Al", "N", "N", "N", "N", "N", "N", "N", "Ga", "Ga", "Ga", "Ga", "Ga", "Ga", "Ga", "N", "N", "N", "N", "N", "N", "N", "Al", "Al", "Al", "Al", "Al", "Al", "Al", "N", "N", "N", "N", "N", "N", "N", "Ga", "Ga", "Ga", "Ga", "Ga", "Ga", "Ga", "N", "N", "N", "N", "N", "N", "N", "Al", "Al", "Al", "Al", "Al", "Al", "Al", "N", "N", "N", "N", "N", "N", "N", "Ga", "Ga", "Ga", "Ga", "Ga", "Ga", "Ga", "B", "N", "N", "N", "N", "N", "N", "N", "N", "B", "B", "B", "B", "B", "B", "B", "B", "B", "Re", "Re", "Re", "Re", "Re", "Re", "Re", "Re", "Re", "B", "B", "B", "B", "B", "B", "B", "B", "B", "B", "B", "B", "B", "B", "B", "B", "B", "B", "Re", "Re", "Re", "Re", "Re", "Re", "Re", "Re", "Re", "B", "B", "B", "B", "B", "B", "B", "B", "B", "B", "B", "B", "B", "B", "B", "B", "B", "B", "Re", "Re", "Re", "Re", "Re", "Re", "Re", "Re", "Re", "B", "B", "B", "B", "B", "B", "B", "B", "B", "B", "B", "B", "B", "B", "B", "B", "B", "B", "Re", "Re", "Re", "Re", "Re", "Re", "Re", "Re", "Re", "B", "B", "B", "B", "B", "B", "B", "B", "B"], "cartesian_positions_angstrom": [[-3.145, -1.815, -15.095], [-1.578, 2.723, -15.036], [-4.186, 3.591, -15.057], [-5.812, -0.896, -15.048], [-1.024, 0.03, -15.052], [-5.24, -3.62, -15.046], [-3.669, 0.904, -15.046], [-2.11, 5.445, -15.045], [-6.294, 1.815, -15.009], [-3.729, 5.145, -13.617], [-4.68, -2.07, -13.611], [-2.605, -0.358, -13.609], [-3.149, 2.36, -13.497], [-1.096, 4.264, -13.513], [-0.473, 1.543, -13.501], [-5.28, 0.576, -13.462], [-5.714, 3.314, -13.478], [-1.603, 7.015, -13.482], [-3.648, 0.689, -12.001], [-5.054, -3.493, -12.002], [-2.316, 5.546, -12.004], [-1.574, 2.729, -11.956], [-4.607, 2.243, -11.876], [-5.935, -5.108, -11.882], [-6.762, 0.131, -11.88], [-3.202, 0.087, -10.624], [-4.762, -2.82, -10.619], [-3.04, 5.456, -10.615], [-1.572, 2.725, -10.444], [-4.698, 2.632, -10.411], [-7.793, 2.787, -10.415], [-6.382, 0.024, -10.413], [-4.753, -0.933, -10.038], [-1.574, -0.864, -10.034], [-4.677, 4.52, -10.033], [-3.11, 1.815, -9.748], [-6.306, -3.602, -9.747], [-1.592, 4.511, -9.744], [-6.291, 1.813, -9.749], [-4.72, -0.922, -7.983], [-1.583, -0.899, -7.981], [-4.704, 4.544, -7.98], [-3.131, 1.813, -7.817], [-6.296, -3.619, -7.816], [-1.582, 4.528, -7.814], [-6.291, 1.815, -7.815], [-3.153, -0.025, -7.351], [-4.693, -2.719, -7.351], [-3.162, 5.467, -7.35], [-4.715, 2.746, -7.316], [-0.021, -0.009, -7.315], [-6.272, -0.016, -7.315], [-1.572, 2.723, -7.244], [-4.707, -2.725, -5.44], [-6.28, -0.008, -5.416], [-3.151, -0.01, -5.44], [-4.717, 2.737, -5.417], [-0.012, -0.006, -5.416], [-1.572, 2.723, -5.371], [-3.151, 5.458, -5.439], [-6.279, -3.635, -4.764], [-1.576, 4.551, -4.765], [-4.714, -0.917, -4.762], [-6.291, 1.816, -4.773], [-1.582, -0.908, -4.762], [-3.153, 1.807, -4.764], [-4.713, 4.547, -4.762], [-6.291, -3.632, -2.798], [-1.573, 4.54, -2.798], [-4.718, -0.908, -2.798], [-6.291, 1.816, -2.798], [-1.573, -0.908, -2.798], [-3.145, 1.816, -2.798], [-4.718, 4.54, -2.798], [-4.718, -2.724, -2.226], [-6.291, 0.0, -2.226], [-3.145, 0.0, -2.226], [-4.718, 2.724, -2.226], [0.0, 0.0, -2.226], [-1.573, 2.724, -2.226], [-3.145, 5.448, -2.226], [-4.718, -2.724, -0.334], [-6.291, 0.0, -0.334], [-3.145, 0.0, -0.334], [-4.718, 2.724, -0.334], [0.0, 0.0, -0.334], [-1.573, 2.724, -0.334], [-3.145, 5.448, -0.334], [-6.291, -3.632, 0.334], [-1.573, 4.54, 0.334], [-4.718, -0.908, 0.334], [-6.291, 1.816, 0.334], [-1.573, -0.908, 0.334], [-3.145, 1.816, 0.334], [-4.718, 4.54, 0.334], [-6.291, -3.632, 2.3], [-1.573, 4.54, 2.3], [-4.718, -0.908, 2.3], [-6.291, 1.816, 2.3], [-1.573, -0.908, 2.3], [-3.145, 1.816, 2.3], [-4.718, 4.54, 2.3], [-4.718, -2.724, 2.872], [-6.291, 0.0, 2.872], [-3.145, 0.0, 2.872], [-4.718, 2.724, 2.872], [0.0, 0.0, 2.872], [-1.573, 2.724, 2.872], [-3.145, 5.448, 2.872], [-4.72, -2.732, 4.771], [-6.292, 0.0, 4.77], [-3.142, 0.008, 4.769], [-4.715, 2.725, 4.77], [-0.002, 0.003, 4.77], [-1.576, 2.722, 4.77], [-3.156, 5.446, 4.77], [-6.297, -3.629, 5.442], [-1.58, 4.539, 5.425], [-4.711, -0.912, 5.417], [-6.289, 1.822, 5.427], [-1.574, -0.91, 5.43], [-3.148, 1.822, 5.449], [-4.723, 4.533, 5.449], [-6.294, 1.822, 7.385], [-1.576, -0.915, 7.391], [-6.304, -3.625, 7.416], [-4.699, -0.913, 7.37], [-1.584, 4.544, 7.382], [-4.732, 4.526, 7.428], [-3.15, 1.828, 7.427], [-4.729, -2.713, 7.974], [-3.138, 0.003, 7.967], [-3.152, 5.443, 7.976], [-1.578, 2.751, 8.006], [-6.282, -0.005, 7.913], [-4.738, 2.706, 8.026], [-7.87, 2.714, 7.969], [-6.243, -0.03, 9.753], [-4.739, -2.698, 9.9], [-3.122, 0.018, 9.866], [-4.759, 2.683, 9.968], [-7.894, 2.708, 9.859], [-3.175, 5.432, 9.878], [-1.564, 2.792, 9.927], [-3.098, 1.827, 10.549], [-4.752, 4.529, 10.509], [-4.711, -0.839, 10.507], [-1.522, 4.674, 10.607], [-6.304, -3.656, 10.497], [-1.594, -0.945, 10.548], [-6.395, 1.694, 10.651], [-7.259, 0.696, 12.433], [-6.217, -4.712, 12.646], [-2.037, -1.101, 12.563], [-4.061, -3.022, 12.656], [-6.714, -2.154, 12.687], [-4.585, -0.294, 12.548], [-2.582, 1.564, 12.572], [-5.115, 2.493, 12.76], [-3.102, 4.224, 12.697], [-1.496, 4.507, 12.867], [-3.62, 2.794, 13.038], [-3.075, 0.036, 12.972], [-5.608, 0.964, 12.908], [-0.452, -0.768, 12.923], [-0.967, 1.876, 13.023], [-4.607, -4.494, 13.034], [-5.148, -1.84, 13.031], [-4.08, 5.478, 13.041], [-7.251, 0.621, 14.742], [-2.009, -1.186, 14.859], [-6.205, -4.812, 14.891], [-4.1, -3.011, 14.899], [-6.729, -2.101, 14.895], [-4.63, -0.298, 14.86], [-3.057, 4.257, 14.904], [-5.156, 2.437, 14.918], [-2.542, 1.54, 14.888], [-1.995, 7.278, 16.324], [-1.48, 4.572, 16.339], [-5.689, 0.927, 16.331], [-2.528, -2.7, 16.357], [-4.628, -4.52, 16.367], [-5.156, -1.799, 16.357], [-0.958, 1.844, 16.36], [-3.059, 0.022, 16.346], [-3.59, 2.756, 16.37], [-6.206, -4.826, 17.092], [-2.003, -1.186, 17.077], [-7.251, 0.625, 17.061], [-4.106, -3.004, 17.103], [-3.051, 4.261, 17.102], [-6.731, -2.093, 17.1], [-5.158, 2.434, 17.11], [-2.536, 1.536, 17.091], [-4.634, -0.282, 17.08], [-0.962, 1.84, 18.597], [-3.056, 0.025, 18.586], [-0.432, -0.888, 18.587], [-5.156, -1.79, 18.598], [-2.532, -2.696, 18.598], [-1.481, 4.572, 18.599], [-4.63, -4.516, 18.608], [-3.58, 2.751, 18.605], [-5.682, 0.929, 18.59], [-6.205, -4.826, 20.156], [-2.008, -1.188, 20.151], [-7.253, 0.627, 20.156], [-4.108, -3.008, 20.158], [-3.058, 4.257, 20.154], [-6.729, -2.098, 20.154], [-5.157, 2.439, 20.155], [-2.535, 1.534, 20.155], [-4.63, -0.282, 20.152], [-0.96, 1.84, 20.858], [-3.057, 0.023, 20.85], [-0.436, -0.885, 20.85], [-5.155, -1.792, 20.852], [-2.533, -2.7, 20.858], [-1.484, 4.564, 20.856], [-4.631, -4.518, 20.861], [-3.583, 2.748, 20.857], [-5.679, 0.929, 20.855], [-6.205, -4.822, 22.383], [-2.008, -1.189, 22.38], [-7.255, 0.626, 22.382], [-4.107, -3.004, 22.382], [-3.057, 4.258, 22.381], [-6.727, -2.095, 22.382], [-5.156, 2.439, 22.382], [-2.535, 1.535, 22.378], [-4.63, -0.282, 22.379], [-0.961, 1.843, 23.911], [-3.058, 0.024, 23.905], [-0.436, -0.882, 23.922], [-5.151, -1.792, 23.92], [-2.53, -2.7, 23.91], [-1.485, 4.565, 23.918], [-4.631, -4.516, 23.918], [-3.585, 2.747, 23.921], [-5.682, 0.929, 23.912], [-6.204, -4.815, 24.609], [-2.01, -1.19, 24.617], [-7.253, 0.63, 24.616], [-4.102, -3.009, 24.608], [-3.061, 4.256, 24.612], [-6.725, -2.098, 24.612], [-5.162, 2.439, 24.608], [-2.534, 1.534, 24.616], [-4.63, -0.279, 24.615], [-0.952, 1.849, 26.149], [-3.057, 0.024, 26.143], [-0.437, -0.877, 26.183], [-5.145, -1.793, 26.182], [-2.534, -2.712, 26.147], [-1.485, 4.563, 26.16], [-4.63, -4.516, 26.181], [-3.59, 2.743, 26.186], [-5.688, 0.935, 26.15], [-6.205, -4.811, 27.692], [-2.006, -1.209, 27.681], [-7.266, 0.619, 27.687], [-4.1, -3.016, 27.691], [-3.046, 4.249, 27.684], [-6.728, -2.084, 27.683], [-5.169, 2.436, 27.691], [-2.522, 1.549, 27.684], [-4.648, -0.273, 27.684]]}}], "notes_on_the_results": {"notes": ["in cell 1 the two interfaces together hold much more N than the semiconductor's formula gives, as the search could add and remove atoms; a real contact with less N to draw on could have another barrier", "the search could add or remove atoms at the chemical potentials given, as if from a reservoir, and the interface energy includes what that gained; had the two crystals been their only source, with pure elements left over or the alloy's proportions shifted, the same cells would give 3.41 J/m², or less if those elements reacted in turn"]}, "run_times": ["structure search with the learned potential PET-MAD, 2 runs (111 to 268 atoms): 699 to 1,458 s each on 16 vCPUs (AMD EPYC).", "r²SCAN relaxation in our DFT code (268 atoms): 486 s on 16 vCPUs (Intel Xeon).", "r²SCAN single point in our DFT code (268 atoms): 2,850 s on 16 vCPUs (Intel Xeon)."]}